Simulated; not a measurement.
{"formula": "PdAu3", "space_group": "Pm-3m", "property": "relaxed structure and ground state", "method": {"name": "r²SCAN", "program": "dft", "spin_orbit_shift_from": {"band gap": "r²SCAN+SOC", "formation energy": "r²SCAN+SOC"}, "in_general": "The crystal is relaxed with density functional theory in a plane-wave PAW code, using r²SCAN, a meta-GGA functional, with spin. DFT starts from a learned potential's guess (PET-MAD or PET-OMat) where that lies near the starting structure, and from the starting structure too where the guess goes far. A few collinear magnetic orders are tried wherever a moment survives, and the relaxation keeps the starting symmetry unless such an order lowers it. All this is at 0 K, for perfectly ordered crystals, without zero-point energy, spin–orbit coupling, a Hubbard U or long-range dispersion forces.", "caveats": ["It usually exists as a random alloy. This is an ordered model of it, of the Cu₃Au type."]}, "values": {"volume_Å3_per_atom": 16.82, "density_g_per_cm3": 17.21, "formation_energy_eV_per_atom": -0.087, "cohesive_energy_eV_per_atom": 3.68, "band_gap_eV": 0.0, "formation_energy_with_spin_orbit_eV_per_atom": -0.094, "band_gap_with_spin_orbit_eV": 0.0, "magnetic_order": "none"}, "structure": {"cell": {"a": 4.067}, "sites": [["Pd", "1a", 0, 0, 0], ["Au", "3c", 0, 0.5, 0.5]], "relaxed_in": "r²SCAN", "starting_structure": "a calculated one from the Materials Project", "before_relaxation": {"space_group": "Pm-3m", "cell": {"a": 4.071}, "sites": [["Pd", "1a", 0, 0, 0], ["Au", "3c", 0, 0.5, 0.5]]}}, "notes_on_the_results": {"notes": ["Relaxed PdAu₃: space group Pm-3m, 4 atoms in the primitive cell, 16.82 Å³ per atom, 17.21 g/cm³", "Neighbours: Pd has 12 Au at 2.88 Å [cuboctahedron]. Au has 4 Pd at 2.88 Å and 8 Au at 2.88 Å [cuboctahedron].", "Formation energy: −0.087 eV per atom, from fcc Pd (space group Fm-3m, ferromagnetic in r²SCAN, unlike the real metal; the moments lower it by about 10 meV per atom) and fcc Au (space group Fm-3m).", "Magnetism: no moments. No lower state came from starting with parallel spins.", "Band gap (r²SCAN): none, so it is a metal. The density of states at the Fermi level, averaged over about 0.1 eV, is 0.32 per eV per atom.", "In r²SCAN it is a metal with spin–orbit coupling and without it. The coupling hardly changes the density of states at the Fermi level.", "In r²SCAN the coupling lowers the formation energy by 0.007 eV per atom, to −0.094."]}, "run_times": {"this_calculation": ["The learned potential PET-MAD, first guess at the structure, which DFT may not use (4 atoms): 17 s on 4 vCPUs (AMD EPYC).", "r²SCAN single point, 4 runs (4 atoms): from 3 s (128 k-points, spin-polarised) to 3 s (500 k-points, spin-polarised, light settings) on 4 vCPUs (AMD EPYC), summing to 12 s.", "r²SCAN relaxation, 2 runs (4 atoms): 4 s (9×9×9 k-mesh, 5 steps) and 7 s (3,456 k-points, 4 steps) on 4 vCPUs (AMD EPYC).", "r²SCAN single point with band energies (4 atoms, 686 k-points, bands at 140 k-points): 5 s on 4 vCPUs (AMD EPYC).", "r²SCAN single point with density of states (4 atoms, 2,048 k-points): 6 s on 4 vCPUs (Intel Xeon).", "r²SCAN+SOC single point with density of states (4 atoms, 2,048 k-points): 16 s on 16 vCPUs (Intel Xeon).", "Together these used 7.7 vCPU-minutes."]}}